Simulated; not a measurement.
{"property": "how strain changes a hop's barrier", "host": "polar Hf0.5Zr0.5O2 with its cations ordered", "formula": "HfZrO4", "defect": "an interstitial Cr", "symbol": "Cr_i", "method": "Plane-wave PAW DFT, in a supercell of 144 sites with one k-point away from Γ, Gaussian smearing of 0.01 eV and no symmetry, at 0 K and without vibrations, dispersion or spin–orbit coupling. The starts are the lowest form and the highest saddle of the lowest path for long-range travel that a search with elastic bands had found in r²SCAN, without strain and with an older build. r²SCAN relaxed the atoms to 0.005 eV/Å without strain, and to 0.01 at each strain of the series. The saddle, to twice those forces, came from a minimum-mode search that tested its curvature and order once but not its ends, and was mostly followed by relaxations across that mode and our own Newton steps along it. HSE06 and PBEsol each moved the atoms again, without strain. Each method has its own lattice and elastic constants, and its cutoff's middle is 570 eV in r²SCAN, 510 eV in HSE06 and 510 eV in PBEsol. Each relaxed cell was searched for lower electronic states, with an open shell's net spin held. A strained one starts from the unstrained structure and magnetic order, so another form may come lower under strain. Dipoles come from the stress less the perfect supercell's, averaged over the defect's own symmetry. Charged formation energies have Kumagai and Oba's correction, with r²SCAN's static permittivity and its slope in the strain. Their dipoles take the band edge's own slope, in place of the program's estimated offset. A barrier is a plain difference of energies.", "known_error": "This kind missed its check against measurements. The main methods missed five measured migration volumes, all small, by 93% of their mean size on average. Only one was in a host with a gap, germanium, where r²SCAN has the right sign but over twice the size. No saddle's anisotropy was checked. A migration volume can depend on the supercell's size, mostly in oxides and Ge. In r²SCAN a larger supercell changed 13 of 77 migration volumes by over 10% and 0.5 Å³, with a median of 19% among those. Ten of them were among the 32 in oxides, and two among the five in Ge.", "definitions": "Strain and stress are positive in tension. The conventional cell's a lies along x and its b in the plane of x and y, and tensors are listed as xx, yy, zz, yz, xz and xy. The elastic dipole is minus the formation energy's slope in the strain, with the atoms' chemical potentials fixed. The relaxation volume is that energy's slope in the pressure, where 1 Å³ is 6.24 meV/GPa. It's the crystal's change of volume at a fixed number of sites. An atom's listed neighbours are only its nearest, and may leave out bonds that are over about a tenth longer. A charged defect's values depend on where its electrons go, and have the Fermi level tied to the valence band's top unless they name the conduction band. Where a strain splits either edge, dipoles and slopes take its mean. The barrier is the saddle's energy over the lowest form's, which needn't lie beside it, and leaves out the defect's formation. The migration dipole is the saddle's less the mean over the lowest form's orientations, and a positive migration volume means that pressure raises the barrier. Under biaxial strain the crystal is a film on the named plane with a free face, and under uniaxial stress a bar along the named direction with free sides, both by linear elasticity.", "notes": ["Another saddle on the path lay within 0.15 eV of this one, and could become the highest under strain.", "Another form lay within 0.15 eV of the lowest, and could fall below it under strain.", "This charge needn't be the stable one at a given Fermi level.", "Without strain, one such path runs only along one line, or any equivalent one, and the search found none as low that spreads further.", "All the methods share a supercell and k-point that needn't have the host's symmetry. Where an unpaired electron has nearly equal orbitals to choose from, that can pick one or turn the dipole."], "host_crystal": {"space_group": "Pc", "a_b_c_Å": {"r²SCAN": [5.265, 5.051, 5.078], "HSE06": [5.256, 5.046, 5.072], "PBEsol": [5.242, 5.034, 5.056]}, "β_in_r²SCAN_degrees": 90.2, "volume_per_atom_Å3": {"r²SCAN": 11.25, "HSE06": 11.21, "PBEsol": 11.12}, "bulk_modulus_GPa": {"r²SCAN": 214, "HSE06": 215, "PBEsol": 215}, "elastic_constants_in_r²SCAN_GPa": {"C11": 374, "C12": 143, "C13": 108, "C15": -1, "C22": 404, "C23": 130, "C25": 3, "C33": 395, "C35": 2, "C44": 92, "C46": -2, "C55": 89, "C66": 130}, "band_gap_eV": {"r²SCAN": 4.47, "HSE06": 5.63, "PBEsol": 3.93}, "gap_under_pressure_meV_per_GPa": {"r²SCAN": 13.0, "HSE06": 10.9, "PBEsol": 14.0}}, "lowest_form": {"charge": 3, "net_spin_μB": 3, "structure_in_r²SCAN": {"point_group_within_0.04_Å": "1", "in_words": "One Cr lies between the sites, with 6 O at 1.88 to 1.98 Å and 1 Hf at 2.62 Å. The host's other largest moves are O by 0.66 Å, Zr by 0.40 Å, Hf by 0.39 Å and O by 0.33 Å. The largest moments, in μB, are 2.48 on Cr.", "nearest_atoms_Å": ["Cr 0.00 0.00 0.00", "O -1.32 -0.91 -0.99", "O 1.12 1.22 0.99", "O 0.48 1.23 -1.43", "O 0.04 -1.37 1.41", "O -1.35 1.17 0.87", "O 1.27 -1.28 -0.82", "Hf 2.60 0.24 -0.18", "Zr -0.75 0.06 2.68", "O 1.12 -1.29 3.93"]}, "Bader_charges_and_volumes_in_r²SCAN": "Cr +1.73 e and 6.9 Å³; the perfect host's Hf +2.73 e and 9.8 Å³; the perfect host's O -1.36 e and 12.0 Å³; the perfect host's Zr +2.70 e and 9.9 Å³", "elastic_dipole_eV": {"r²SCAN": [39.1, 16.1, 19.9, -1.7, -4.6, 0.5], "HSE06": [41.2, 16.0, 21.1, -1.9, -4.7, 0.5], "PBEsol": [34.2, 14.3, 17.5, -1.3, -4.8, 0.6]}, "relaxation_volume_Å3": {"r²SCAN": 19.3, "HSE06": 20.4, "PBEsol": 16.5}, "relaxation_volume_with_the_Fermi_level_at_the_conduction_band_Å3": {"r²SCAN": 25.5, "HSE06": 25.6, "PBEsol": 23.2}}, "saddle": {"charge": 3, "net_spin_μB": 3, "structure_in_r²SCAN": {"point_group_within_0.04_Å": "1", "in_words": "One Cr lies between the sites, with 4 O at 1.81 to 1.86 Å and 1 Hf at 2.48 Å. The host's other largest moves are Hf by 0.54 Å, Zr by 0.51 Å, O by 0.46 Å and O by 0.40 Å. The largest moments, in μB, are 2.35 on Cr and 0.13 on O.", "nearest_atoms_Å": ["Cr 0.00 0.00 0.00", "O -1.00 -1.27 0.82", "O 1.62 -0.31 0.74", "O 0.20 1.81 -0.25", "O 0.41 -0.92 -1.56", "Hf 1.62 0.91 -1.64", "Zr -2.07 0.58 1.55"]}, "Bader_charges_and_volumes_in_r²SCAN": "Cr +1.61 e and 8.0 Å³", "elastic_dipole_eV": {"r²SCAN": [32.0, 13.0, 16.4, -8.7, -9.5, 4.4], "HSE06": [33.6, 13.7, 17.9, -8.5, -10.9, 4.4], "PBEsol": [29.2, 11.7, 14.6, -8.1, -7.4, 4.7]}, "relaxation_volume_Å3": {"r²SCAN": 15.8, "HSE06": 17.0, "PBEsol": 13.9}, "relaxation_volume_with_the_Fermi_level_at_the_conduction_band_Å3": {"r²SCAN": 22.1, "HSE06": 22.3, "PBEsol": 20.6}}, "hop": {"largest_moves_between_its_ends": "Cr by (-1.1, 0.2, -1.6) Å", "barrier_eV": {"r²SCAN": 3.38, "HSE06": 3.58, "PBEsol": 3.06}, "migration_dipole_eV": {"r²SCAN": [-7.1, -3.0, -3.5, -8.7, -4.9, 4.4], "HSE06": [-7.6, -2.4, -3.2, -8.5, -6.2, 4.4], "PBEsol": [-5.0, -2.7, -2.9, -8.1, -2.5, 4.7]}, "migration_volume_Å3": {"r²SCAN": -3.5, "HSE06": -3.3, "PBEsol": -2.6}, "slopes_of_the_barrier": {"meV_per_%_of_biaxial_strain": {"(0 0 1)": {"r²SCAN": 81, "HSE06": 80, "PBEsol": 58}}, "meV_per_%_of_strain_under_uniaxial_stress": {"[1 0 0]": {"r²SCAN": 57, "HSE06": 64, "PBEsol": 37}}}, "classical_rates_with_an_assumed_prefactor_of_1e13_per_s": {"at_400_°C": {"log10_of_hops_per_s": {"r²SCAN": -12.3, "HSE06": -13.8, "PBEsol": -9.9}, "factor_at_1_GPa_of_pressure": {"r²SCAN": 1.5, "HSE06": 1.4, "PBEsol": 1.3}, "range_of_the_methods_in_decades": 3.9}}}, "agreement_of_the_methods": "Each of the defect's volumes and slopes has 3 methods. Of the 7 that aren't close to zero, they agree on every sign, and their range is a median 19% of the largest size.", "series_in_r²SCAN": {"hydrostatic_pressure": {"volume_change_%": [-1.5, 0.0, 1.5], "pressure_GPa": [3.35, 0.0, -3.07], "lowest_form": {"mean_distance_from_Cr_to_its_6_nearest_O_Å": [1.943, 1.948, 1.953]}, "saddle": {"mean_distance_from_Cr_to_its_4_nearest_O_Å": [1.829, 1.832, 1.837]}, "barrier_eV": [3.317, 3.383, 3.456]}, "biaxial_strain_on_(0 0 1)": {"strain_%": [-2.0, -1.0, 0.0, 1.0, 2.0], "stress_GPa": [-10.07, -4.84, 0.0, 4.34, 8.03], "volume_change_per_unit_strain": 1.4, "lowest_form": {"mean_distance_from_Cr_to_its_6_nearest_O_Å": [1.94, 1.943, 1.948, 1.953, 1.958]}, "saddle": {"mean_distance_from_Cr_to_its_4_nearest_O_Å": [1.815, 1.823, 1.832, 1.84, 1.85]}, "barrier_eV": [3.246, 3.31, 3.383, 3.472, 3.573]}, "uniaxial_stress_along_[1 0 0]": {"strain_%": [-1.0, 0.0, 1.0], "stress_GPa": [-3.23, 0.0, 3.01], "volume_change_per_unit_strain": 0.53, "lowest_form": {"mean_distance_from_Cr_to_its_6_nearest_O_Å": [1.947, 1.948, 1.948]}, "saddle": {"mean_distance_from_Cr_to_its_4_nearest_O_Å": [1.827, 1.832, 1.837]}, "barrier_eV": [3.334, 3.383, 3.449]}}, "run_times": ["r²SCAN relaxation and search for lower states of the perfect supercell, in the DFT code (144 atoms): 185 s on 8 vCPUs (AMD EPYC).", "r²SCAN relaxation and search for lower states, in the DFT code (145 atoms): 373 s on 8 vCPUs (Intel Xeon).", "r²SCAN relaxations and searches for lower states under strain of the perfect supercell, in the DFT code, 3 runs (144 atoms): 378 to 863 s each on 8 vCPUs (AMD EPYC).", "r²SCAN relaxations and searches for lower states under strain, in the DFT code (145 atoms): 3,934 s on 8 vCPUs (Intel Xeon).", "r²SCAN saddle search and search for lower states, in the DFT code (145 atoms): 2,351 s on 8 vCPUs (Intel Xeon).", "r²SCAN saddle searches and searches for lower states under strain, in the DFT code (145 atoms): 5,503 s on 8 vCPUs (Intel Xeon).", "HSE06 relaxation and search for lower states of the perfect supercell, in the DFT code (144 atoms): 38 s on one H100.", "HSE06 relaxation and search for lower states, in the DFT code (145 atoms): 33 s on one H200.", "HSE06 saddle search and search for lower states, in the DFT code (145 atoms): 56 s on one H200.", "PBEsol relaxation and search for lower states of the perfect supercell, in the DFT code (144 atoms): 92 s on 8 vCPUs (AMD EPYC).", "PBEsol relaxation and search for lower states, in the DFT code (145 atoms): 194 s on 8 vCPUs (Intel Xeon).", "PBEsol saddle search and search for lower states, in the DFT code (145 atoms): 259 s on 8 vCPUs (AMD EPYC)."]}